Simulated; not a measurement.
{"formula": "NaUP3O11", "space_group": "P2_1/c", "property": "surface energy and band edges", "of": {"face": "(0 1 0)", "termination": "Na (out of NaO), with O (out of NaO) at 0.64 Å, 2 O at 1.42 Å, O at 1.57 Å, O at 1.67 Å, P at 1.82 Å, PO at 1.97 Å, O at 2.10 Å, U at 2.33 Å, PO at 2.56 Å, 2 O at 3.10 Å, O at 3.57 Å, O at 3.74 Å, 2 O at 4.20 Å, PO at 4.75 Å, U at 4.98 Å, O at 5.20 Å, PO at 5.33 Å, P at 5.49 Å, O at 5.64 Å, O at 5.74 Å, 2 O at 5.89 Å, NaO at 6.71 Å, NaO at 7.35 Å and 2 O at 8.16 Å beneath it as cut"}, "method": {"name": "r²SCAN on a slab, with HSE06 for the band edges that are marked so", "program": "dft", "known_error": "In our tests on ten faces, ionisation energies were on average 0.4 eV off in HSE06 and 0.8 in r²SCAN, and up to 1.1 and 1.7 too low (MgO), and seven faces' affinities 0.3 and 0.4 eV off on average, and up to 0.9 and 1.2; the surface energy is untested."}, "notes": ["The band edges are the crystal's own, and leave out the face's states in the gap.", "The cut isn't flat, but goes round some atoms.", "The cut breaks 9.0 Na–O (2.35 to 2.68 Å) and 3.0 U–O (2.42 Å) bonds per nm², for the two new faces together.", "The slab is bare and stoichiometric. A learned potential (PET-OMat) chose its cut and starting positions, from which r²SCAN relaxed it, with its middle held. A reconstruction may have been missed.", "The remaining notes are on the crystal's structure and ground state.", "Where empty 5f levels set the gap, that in r²SCAN can be far narrower than a hybrid functional's, and we haven't tested it against measurement.", "With spin–orbit coupling a gap in r²SCAN is usually too narrow, so it needn't be nearer the real one than the gap without."], "caution": "Some of these results are doubtful; see the notes after them.", "values": {"surface_energy_J_per_m2": 0.42, "ionisation_energy_eV": 6.92, "electron_affinity_eV": 3.99, "ionisation_energy_hse06_eV": 7.93, "electron_affinity_hse06_eV": 3.02, "gap_at_face_eV": 2.35, "filled_surface_states_above_valence_top_eV": 0.24, "empty_surface_states_below_conduction_bottom_eV": 0.33, "tensile_surface_stress_averaged_over_directions_N_per_m": 0.0, "outer_atoms_move_out_from_slab_middle_A": {"Na": -0.4}}, "structure": {"cell": {"a": 7.068, "b": 13.495, "c": 9.758, "beta": 105.23}, "sites": [["Na", "4e", 0.2506, 0.0208, 0.0662], ["U", "4e", 0.3803, 0.152, 0.7538], ["P", "4e", 0.0234, 0.6678, 0.3077], ["P", "4e", 0.1594, 0.6281, 0.841], ["P", "4e", 0.3109, 0.6141, 0.1542], ["O", "4e", 0.0494, 0.0956, 0.705], ["O", "4e", 0.0478, 0.587, 0.4124], ["O", "4e", 0.0965, 0.6352, 0.1718], ["O", "4e", 0.1763, 0.2103, 0.2512], ["O", "4e", 0.1725, 0.7439, 0.8752], ["O", "4e", 0.2615, 0.5815, 0.9921], ["O", "4e", 0.2851, 0.6029, 0.7442], ["O", "4e", 0.3493, 0.1703, 0.5705], ["O", "4e", 0.4021, 0.5265, 0.2397], ["O", "4e", 0.4178, 0.1228, 0.9382], ["O", "4e", 0.4225, 0.7085, 0.1784]], "relaxed_in": "r²SCAN", "starting_structure": "a calculated one from the Materials Project", "slab": {"atoms": 128, "thickness_A": 27.0, "surface_cell": {"a": 7.07, "b": 9.76, "gamma": 105.2}}}, "ground_state": {"method": "r²SCAN", "program": "dft", "energy_above_hull_meV_per_atom": 0, "magnetic_order": "none"}, "notes_on_the_results": {"notes": ["Relaxing moves Na atoms by up to 1.3 Å, so the values are of a face that has rearranged, and may no longer end as it was cut.", "The band edges in HSE06 rest on its gap for the crystal, of 4.91 eV. Spin–orbit coupling, which is left out, may narrow this gap, as it does those of UO₃'s forms by 0.4 to 1.0 eV (Wei et al., 2025). Without it, HSE06's gaps for four of those are 0.3 to 1.3 eV wider than the measured ones. A uranyl group also absorbs light from about 2.5 eV (Skrodzki et al., 2018, Sci. Rep. 8, 11629), by an excitation within the group, which a band gap leaves out.", "The values leave out spin–orbit coupling, which takes the crystal's gap from 2.92 to 2.51 eV, and can move both band edges.", "Another cut of this face gives 0.36 J/m².", "The remaining notes are on the crystal's structure and ground state.", "The ground state's band edges weren't searched for again with spin–orbit coupling, so its gap with that may be too wide."]}, "run_times": {"this_property": ["The learned potential PET-OMat, first guess at the structure, which DFT may not use (64 atoms): 22 s on 4 vCPUs (AMD EPYC).", "The learned potential PET-OMat, screening and relaxations of candidate slabs, 4 runs: from 4.8 min (at most 128 atoms, 1 face) to 21 min (at most 200 atoms, 6 faces) on 16 vCPUs, summing to 53 min.", "r²SCAN relaxation in a fixed cell, 7 runs (cell with vacuum): from 48 s (64 atoms, 6 k-points, 8 steps) to 5.4 min (128 atoms, 6 k-points, 9 steps) on 16 vCPUs (Intel Xeon), summing to 18 min.", "r²SCAN single point, 13 runs: from 20 s (64 atoms, 4 k-points, cell with vacuum) to 3.0 min (192 atoms, 6 k-points, cell with vacuum) on 16 vCPUs (Intel Xeon), summing to 14 min.", "r²SCAN single point with band energies, 5 runs: from 15 s (64 atoms, 12 k-points, bands at 1 k-point) to 6.2 min (192 atoms, 6 k-points, bands at 12 k-points, cell with vacuum) on 16 vCPUs (Intel Xeon), summing to 12 min.", "HSE06 single point with band energies (64 atoms, 12 k-points, bands at 3 k-points): 8.4 min on 32 vCPUs (Intel Xeon).", "HSE06 single point, 2 runs (64 atoms, 4 k-points, cell with vacuum): 17 to 31 min each on 16 vCPUs (Intel Xeon).", "HSE06 single point (128 atoms, 2 k-points, cell with vacuum): 38 min on 32 vCPUs (Intel Xeon).", "Together these used 63 vCPU-hours.", "These runs were for 4 cuts of its faces together."]}}